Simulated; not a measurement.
{"formula": "Ba2FeSbO6", "space_group": "Fm-3m", "property": "dielectric response", "method": {"name": "r²SCAN+U (U = 2.5 eV on Fe) finite displacements for the vibrations and the Born charges, by forces and Berry phases, and HSE06 perturbation theory for the electronic permittivity, at 0 K, in its magnetic order and averaged over that order's domains", "program": "dft", "known_error": "In our tests of this method on magnetic insulators in which HSE06 gave a value, most of them with a U, the electronic permittivity was typically 5% from the measured one (12 crystals, whose mean errors reached 10%), and the static one typically 7% (15, many measured at room temperature, whose mean errors reached 21%)."}, "notes": ["Perturbation theory here doesn't take r²SCAN with spin, so the electronic permittivity is HSE06's, on the same structure.", "The indices and the reflectance, at normal incidence, hold well below the gap and above the vibrations, and the polarisability is by Clausius and Mossotti's relation.", "Tensors have x along a and y in the plane of a and b, and a Born tensor is that of the atom at its site's listed position, with a row for each direction of the field.", "The listed frequencies are harmonic, at Γ and transverse, with each degenerate set given once. Stability away from Γ wasn't calculated.", "The values leave out spin–orbit coupling.", "The remaining notes are on the crystal's structure and ground state.", "In our tests on oxides, the gap in r²SCAN with a U missed measured ones by 0.5 eV on average, and was about as often too wide as too narrow.", "r²SCAN+U can choose the wrong magnetic order, or give one to a crystal that really has none."], "structure": {"cell": {"a": 8.111}, "sites": [["Ba", "8c", 0.25, 0.25, 0.25], ["Fe", "4a", 0, 0, 0], ["Sb", "4b", 0.5, 0.5, 0.5], ["O", "24e", 0.253, 0, 0]], "relaxed_in": "r²SCAN+U (U = 2.5 eV on Fe)", "starting_structure": "a calculated one from the Alexandria database"}, "values": {"static_permittivity": 23.2, "electronic_permittivity": 4.65, "ionic_permittivity": 18.6, "refractive_index": 2.16, "principal_refractive_indices": [2.156, 2.156, 2.156], "birefringence": 0.0, "reflectance_below_the_gap": 0.134, "electronic_polarisability_Å3_per_formula_unit": 17.5, "static_permittivity_tensor": [[23.2, 0, 0], [0, 23.2, 0], [0, 0, 23.2]], "electronic_permittivity_tensor": [[4.65, 0, 0], [0, 4.65, 0], [0, 0, 4.65]], "born_charges_e": [{"site": "Ba", "mean": 2.75}, {"site": "Fe", "mean": 4.44}, {"site": "Sb", "mean": 5.57}, {"site": "O", "mean": -2.59, "tensor": [[-3.77, 0, 0], [0, -1.99, 0], [0, 0, -1.99]]}], "infrared_active_frequencies_cm-1": [153, 230, 320, 554], "permittivity_that_each_adds": [2.92, 12.6, 1.9, 1.18], "other_optical_frequencies_cm-1": [129, 152, 273, 381, 434, 707], "highest_polar_longitudinal_frequency_cm-1": 679}, "ground_state": {"method": "r²SCAN+U", "program": "dft", "energy_above_hull_meV_per_atom": 0, "magnetic_order": "antiferromagnetic"}, "notes_on_the_results": {"notes": ["Of the 18.6 that the ions add to the mean permittivity, 12.6 comes from the vibration at 230 cm⁻¹ (kinetic energy 62% Fe and 38% O), 2.92 from that at 153 cm⁻¹ (50% Ba, 25% Sb and 16% O) and 1.90 from that at 320 cm⁻¹ (48% Sb, 34% O and 18% Fe). The polar vibrations' mean frequency, weighted by what each adds and taken over inverse squares, is 219 cm⁻¹.", "The lowest optical vibration's kinetic energy is 100% Ba, and the highest one's 100% O.", "The structure's symmetry forbids piezoelectricity.", "For comparison, the crystal was relaxed again and calculated wholly in PBEsol, with a U of 3.5 eV on Fe. Its volume there is 1.1% smaller. Its gap on the k-mesh is then 1.69 eV. That gives a mean electronic permittivity of 5.83 and a static one of 27.1, with the lowest vibration at 122 cm⁻¹. That relaxation, and any run in PBEsol with phonons or Berry phases, count in this record's times, but not in its values."]}, "run_times": {"this_property": ["r²SCAN+U finite-difference Γ-point phonons with their ground state (20 atoms, 64 k-points, spin-polarised): 76 s on 16 vCPUs (AMD EPYC).", "r²SCAN+U single point with Berry-phase polarisation, 5 runs (20 atoms, 100 k-points, spin-polarised): 24 to 76 s each on 4 vCPUs, summing to 3.9 min.", "r²SCAN+U single point with Berry-phase polarisation, 8 runs (20 atoms, 100 k-points, spin-polarised): 12 to 22 s each on 16 vCPUs, summing to 2.1 min.", "HSE06 single point (20 atoms, 3×3×3 k-mesh, spin-polarised): 16 s on 16 vCPUs (AMD EPYC).", "HSE06 DFPT permittivity and Born charges with their ground state (20 atoms, 3×3×3 k-mesh, further k-points of its own for the field's response, spin-polarised): 5.2 min on 32 vCPUs (Intel Xeon).", "PBEsol+U single point, 2 runs (20 atoms, spin-polarised): 12 s (36 k-points) and 26 s (150 k-points) on 4 vCPUs (AMD EPYC).", "PBEsol+U relaxation (20 atoms, 36 k-points, spin-polarised, 5 steps): 24 s on 4 vCPUs (AMD EPYC).", "PBEsol+U single point with band energies, 2 runs (20 atoms, 150 k-points, spin-polarised): 15 s (bands at 38 k-points) and 16 s (bands at 65 k-points) on 16 vCPUs (AMD EPYC).", "PBEsol+U DFPT Γ-point phonons, permittivity and Born charges with their ground state (20 atoms, 64 k-points, further k-points of its own for the field's response, spin-polarised): 59 s on 16 vCPUs (AMD EPYC).", "Together these used 4.5 vCPU-hours."]}}